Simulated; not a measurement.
{"formula": "CoPd", "space_group": "Cmmm", "property": "plasma frequency and Fermi velocity", "method": {"name": "r²SCAN", "program": "The DFT code and BoltzTraP2 26.3.1", "known_error": "In our tests on 28 metals, its plasma frequencies missed the measured ones by 13% in the median and were mostly too high, most of all in the magnets Fe and FeSn, at 1.7 and 2.6 times the measured."}, "notes": ["BoltzTraP2 interpolated the bands from 595 irreducible k-points. The sums over the Fermi surface are at 300 K, without spin–orbit coupling. The plasma frequency is Drude's, unscreened. All electrons are taken to have one mean free path λ, which isn't calculated. Correlations that make electrons heavier are left out.", "These are the figures of the magnetic order that is given, and can change much with that order.", "The remaining notes are on the crystal's structure and ground state.", "r²SCAN puts the magnetic metals Cr, Fe and Co too low in energy beside many of their compounds, so one that has been made can seem unstable, most of all where that element is among its competing phases.", "r²SCAN can give a metal moments that are too large, or that the real one lacks, and can choose the wrong order."], "structure": {"cell": {"a": 5.716, "b": 6.863, "c": 2.693}, "sites": [["Co", "4g", 0.1984, 0, 0], ["Pd", "4j", 0, 0.2922, 0.5]], "relaxed_in": "r²SCAN", "starting_structure": "a calculated one from the Alexandria database"}, "values": {"plasma_frequency_eV": 5.69, "rms_fermi_velocity_1e5_m_per_s": 4.19, "resistivity_times_mean_free_path_1e-16_ohm_m2": 9.88, "lowest_plasma_frequency_eV": 5.34, "highest_plasma_frequency_eV": 6.23, "resistivity_times_mean_free_path_along_best_axis_1e-16_ohm_m2": 8.83, "resistivity_times_mean_free_path_along_worst_axis_1e-16_ohm_m2": 12.6, "spin_polarisation_of_current_percent": 64}, "ground_state": {"method": "r²SCAN", "program": "dft", "energy_above_hull_meV_per_atom": 75, "magnetic_order": "ferromagnetic"}, "notes_on_the_results": {"notes": ["The plasma frequency is 6.23 eV along c, 5.46 along b and 5.34 along a, with a root mean square of 5.69.", "The resistivity times λ is 8.83 × 10⁻¹⁶ Ω m² along c, 9.03 along a and 12.6 along b, with a harmonic mean of 9.88.", "The mean plasma frequency is 5.15 eV for the majority spin and 2.42 eV for the minority spin, which add in squares. In these sums the two spins have 0.12 and 0.81 states per eV and atom, with root-mean-square velocities of 10.5 and 1.92 × 10⁵ m/s. With one relaxation time, the current's spin polarisation is 64%, in favour of the majority spin."]}, "run_times": {"this_property": ["r²SCAN single point with band energies, 3 runs (4 atoms, 4,032 k-points, spin-polarised): from 23 s (bands at 320 k-points) to 26 s (bands at 246 k-points) on 16 vCPUs (AMD EPYC), summing to 74 s.", "BoltzTraP2, band interpolation and Boltzmann transport, 2 runs (4 atoms, 13 bands): 19 s (246 irreducible k-points) and 22 s (595 irreducible k-points) on 4 vCPUs (AMD EPYC).", "Together these used 22 vCPU-minutes."]}}